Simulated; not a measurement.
{"series": "Core levels after a step on β-Si₃N₄(0001) with 6.0 NH₂ and 6.0 NH per nm²: first SiHL₃ binds at N–H and loses L as HL; and in this step NH₃ replaces the grafted group's L with NH₂, releasing HL", "what_changes": "the ligand L", "about": "These values are gathered from the members' own records, and the series may have further members that aren't given here. A pair of members is compared in the methods that have both. The methods disagree on it if two put it in opposite orders, each by more than any stated margin, and it's otherwise too close to tell if one is within that margin. Signs are counted likewise. A percentage is null where the mean size is within the margin. Agreement between methods doesn't show that they're right.", "quantities": [{"quantity": "Si 2p3/2 binding energy from the clean face's vacuum level, in eV", "methods_and_checks": ["Plane-wave PAW DFT in VASP 6.6.1, as the difference of total energies with and without a core hole, corrected on a surface for the hole's periodic images. Each functional takes the same structure, which r²SCAN+rVV10 in our DFT code relaxed, mostly from a learned potential's proposal. Each element's binding energies are tied to one measured line, so the functionals' agreement on their size shows little, and it's their changes between members that test them. The runs have a frozen core, and on our test molecules r²SCAN's 2p shifts of Al, Si, P and S were on average 6 to 7% larger than all-electron PySCF's, by up to 0.6 eV, and some metals' were off by as large a share or more. A small shift whose initial- and final-state parts nearly cancel can be off by a larger one. A member with unlike atoms of an element gives the sort that its note names. Unless the quantity names an element, that atom can be of another element from one member to the next, as the one that binds comes first. Outside metals each face has its own zero, its vacuum level, so a change of binding energy between faces includes that of their potentials, and spectra wouldn't show it as it stands. Members can differ in their site and coverage, and their own records have the known errors."], "members": [{"member": "Cl", "note": "2p3/2 of Si in ClH3NSi, bonded to H, N and Cl, and to N of the surface; its sort is unchecked against measurements", "r²SCAN": 106.1, "HSE06": 106.15, "PBEsol": 105.96}, {"member": "NMe₂", "note": "2p3/2 of Si in C2H9N2Si, bonded to H and 2 N, and to N of the surface; its sort is unchecked against measurements", "r²SCAN": 105.12, "HSE06": 105.14, "PBEsol": 105.01}], "agreement": {"margin": 0.1, "all methods": {"on_each_member's_sign": {"agree": 2, "disagree": 0}, "on_each_pair's_order": {"agree": 1, "disagree": 0}}, "HSE06 against r²SCAN": {"on_each_member's_sign": {"agree": 2, "disagree": 0}, "on_each_pair's_order": {"agree": 1, "disagree": 0}, "mean_difference": 0.035, "mean_absolute_difference_as_percent_of_the_mean_size": 0.0, "mean_absolute_difference_in_changes_between_members_as_percent_of_their_mean_size": 3.1}, "PBEsol against r²SCAN": {"on_each_member's_sign": {"agree": 2, "disagree": 0}, "on_each_pair's_order": {"agree": 1, "disagree": 0}, "mean_difference": -0.125, "mean_absolute_difference_as_percent_of_the_mean_size": 0.1, "mean_absolute_difference_in_changes_between_members_as_percent_of_their_mean_size": 3.1}}}, {"quantity": "N 1s binding energy from the clean face's vacuum level, in eV", "methods_and_checks": ["Plane-wave PAW DFT in VASP 6.6.1, as the difference of total energies with and without a core hole, corrected on a surface for the hole's periodic images. Each functional takes the same structure, which r²SCAN+rVV10 in our DFT code relaxed, mostly from a learned potential's proposal. Each element's binding energies are tied to one measured line, so the functionals' agreement on their size shows little, and it's their changes between members that test them. The runs have a frozen core, and on our test molecules r²SCAN's 2p shifts of Al, Si, P and S were on average 6 to 7% larger than all-electron PySCF's, by up to 0.6 eV, and some metals' were off by as large a share or more. A small shift whose initial- and final-state parts nearly cancel can be off by a larger one. A member with unlike atoms of an element gives the sort that its note names. Unless the quantity names an element, that atom can be of another element from one member to the next, as the one that binds comes first. Outside metals each face has its own zero, its vacuum level, so a change of binding energy between faces includes that of their potentials, and spectra wouldn't show it as it stands. Members can differ in their site and coverage, and their own records have the known errors."], "members": [{"member": "Cl", "note": "1s of N in ClH3NSi, bonded to 2 H and Si; its sort is unchecked against measurements", "r²SCAN": 403.39, "HSE06": 403.39, "PBEsol": 403.38}, {"member": "NMe₂", "note": "1s of N in C2H9N2Si, bonded to 2 H and Si; its sort is unchecked against measurements", "r²SCAN": 402.78, "HSE06": 402.78, "PBEsol": 402.78}], "agreement": {"margin": 0.1, "all methods": {"on_each_member's_sign": {"agree": 2, "disagree": 0}, "on_each_pair's_order": {"agree": 1, "disagree": 0}}, "HSE06 against r²SCAN": {"on_each_member's_sign": {"agree": 2, "disagree": 0}, "on_each_pair's_order": {"agree": 1, "disagree": 0}, "mean_difference": 0.0, "mean_absolute_difference_as_percent_of_the_mean_size": 0.0, "mean_absolute_difference_in_changes_between_members_as_percent_of_their_mean_size": 0.0}, "PBEsol against r²SCAN": {"on_each_member's_sign": {"agree": 2, "disagree": 0}, "on_each_pair's_order": {"agree": 1, "disagree": 0}, "mean_difference": -0.005, "mean_absolute_difference_as_percent_of_the_mean_size": 0.0, "mean_absolute_difference_in_changes_between_members_as_percent_of_their_mean_size": 1.6}}}, {"quantity": "shift from the substrate's own line, of a surface atom that the species has changed, in eV", "methods_and_checks": ["Plane-wave PAW DFT in VASP 6.6.1, as the difference of total energies with and without a core hole, corrected on a surface for the hole's periodic images. Each functional takes the same structure, which r²SCAN+rVV10 in our DFT code relaxed, mostly from a learned potential's proposal. Each element's binding energies are tied to one measured line, so the functionals' agreement on their size shows little, and it's their changes between members that test them. The runs have a frozen core, and on our test molecules r²SCAN's 2p shifts of Al, Si, P and S were on average 6 to 7% larger than all-electron PySCF's, by up to 0.6 eV, and some metals' were off by as large a share or more. A small shift whose initial- and final-state parts nearly cancel can be off by a larger one. A member with unlike atoms of an element gives the sort that its note names. Unless the quantity names an element, that atom can be of another element from one member to the next, as the one that binds comes first. Outside metals each face has its own zero, its vacuum level, so a change of binding energy between faces includes that of their potentials, and spectra wouldn't show it as it stands. Members can differ in their site and coverage, and their own records have the known errors."], "members": [{"member": "Cl", "note": "1s of surface N bonded to H and Si, and to Si of the species; its sort is unchecked against measurements", "r²SCAN": 1.12, "HSE06": 1.13, "PBEsol": 1.06}, {"member": "NMe₂", "note": "1s of surface N bonded to H and Si, and to Si of the species; its sort is unchecked against measurements", "r²SCAN": 0.72, "HSE06": 0.71, "PBEsol": 0.67}], "agreement": {"margin": 0.1, "all methods": {"on_each_member's_sign": {"agree": 2, "disagree": 0}, "on_each_pair's_order": {"agree": 1, "disagree": 0}}, "HSE06 against r²SCAN": {"on_each_member's_sign": {"agree": 2, "disagree": 0}, "on_each_pair's_order": {"agree": 1, "disagree": 0}, "mean_difference": 0.0, "mean_absolute_difference_as_percent_of_the_mean_size": 1.1, "mean_absolute_difference_in_changes_between_members_as_percent_of_their_mean_size": 5.0}, "PBEsol against r²SCAN": {"on_each_member's_sign": {"agree": 2, "disagree": 0}, "on_each_pair's_order": {"agree": 1, "disagree": 0}, "mean_difference": -0.055, "mean_absolute_difference_as_percent_of_the_mean_size": 6.0, "mean_absolute_difference_in_changes_between_members_as_percent_of_their_mean_size": 2.5}}}]}